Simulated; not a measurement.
{"formula": "BaSrGaGeN", "space_group": "P2_1/m", "property": "spin–orbit splittings at the band edges", "method": {"name": "r²SCAN with spin–orbit coupling", "program": "dft", "known_error": "In our tests on 11 semiconductors with no atom heavier than tellurium, r²SCAN's split-off energies were typically 5% under the measured ones (in Carrier and Wei, arXiv:cond-mat/0403409), while its gaps are usually too narrow, and its spin splittings have had only one test against measurement (Sakano et al., arXiv:1205.3005)."}, "notes": ["The bands, and so the gap, were made self-consistent with spin–orbit coupling, with no atom moved.", "The crystal has an inversion, which with time reversal keeps every level twofold, so no band's spins are split.", "Coordinates of k are in the reciprocal axes of the conventional cell."], "caution": "The crystal's structure or ground state is in some doubt; see the notes after the results.", "structure": {"cell": {"a": 7.057, "b": 4.111, "c": 9.007, "beta": 108.74}, "sites": [["Ba", "2e", 0.2078, 0.25, 0.4621], ["Sr", "2e", 0.1854, 0.25, 0.881], ["Ga", "2e", 0.5362, 0.25, 0.236], ["Ge", "2e", 0.6692, 0.25, 0.8103], ["N", "2e", 0.8179, 0.25, 0.3172]], "relaxed_in": "r²SCAN+rVV10", "starting_structure": "a calculated one from the Open Quantum Materials Database"}, "values": {"r²SCAN_gap_without_the_coupling_eV": 0.1, "r²SCAN_gap_with_the_coupling_eV": 0.1, "valence_top_at": "Γ", "conduction_bottom_at": "near k = (0.5, 0.47, −0.5)", "valence_spin_splitting_meV": 0, "valence_spin_splitting_coefficient_α_eV_Å": 0, "conduction_spin_splitting_meV": 0, "conduction_spin_splitting_coefficient_α_eV_Å": 0}, "ground_state": {"method": "r²SCAN+rVV10", "program": "dft", "energy_above_hull_meV_per_atom": 19, "magnetic_order": "none"}, "notes_on_the_results": {"notes": ["Without the coupling, neither edge is a threefold level that lies clear of the other bands, so no split-off energy is given.", "The remaining notes are on the crystal's structure and ground state.", "In r²SCAN+rVV10, a gap as narrow as this crystal's is often half the real one, or less."]}, "run_times": {"this_property": ["r²SCAN single point, 2 runs (10 atoms): 8 s (36 k-points) and 18 s (144 k-points) on 4 vCPUs (AMD EPYC).", "r²SCAN single point with band energies (10 atoms, 96 k-points, bands at 155 k-points): 13 s on 16 vCPUs (AMD EPYC).", "r²SCAN single point with band energies, 2 runs (10 atoms, 96 k-points): 20 s (bands at 19 k-points) and 26 s (bands at 36 k-points) on 4 vCPUs (AMD EPYC).", "r²SCAN+SOC single point with band energies (10 atoms, 60 k-points, with a search for the band edges over many further k-points): 13 s on 16 vCPUs (AMD EPYC).", "Together these used 12 vCPU-minutes."]}}